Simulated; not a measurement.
{"pair": "Li–Cl", "atomic_numbers": [3, 17], "series": ["Short-range repulsion between Li and another atom", "Short-range repulsion between Cl and another atom"], "about": "The energy of two neutral atoms as they're pushed together, over that of the separate atoms in the same method. It sets how an ion scatters and slows in plasma etching, sputtering and implantation. Each value is that of the lowest electronic state found with the nuclei at rest. A real collision can be too fast to stay in that state, and can eject electrons, and in a solid the neighbours change the last few eV.", "method": "All-electron calculations in PySCF, spin-unrestricted, with scalar relativity (spin-free X2C), Gaussian nuclei, density fitting and no spin–orbit coupling. The basis is Dyall's uncontracted all-electron triple-zeta one, to which we added even-tempered diffuse functions, and d and f functions in its gaps. It has no counterpoise correction. Of the functionals, r²SCAN is the main one, and only ωB97M-V has a term for dispersion.", "search": "At each distance r²SCAN searched the spins and the numbers of filled σ, π, δ and φ orbitals, in the like double-zeta basis, with real orbitals and the symmetry C2v. It moved one electron at a time, tried the neighbouring distances' configurations and orbitals, and tried opposite spins on the two atoms. The other methods ranked up to twelve of its configurations within 2 eV of its lowest, in that basis. Its own lowest few and each of theirs were then run in the triple-zeta basis, where each method gives its lowest. They all start from r²SCAN's orbitals, so they can miss a state that it puts higher or lacks, as where Hartree–Fock would part the two spins further, or slide into another of the same symmetry. No solution's stability was tested, so one may be a saddle point, and too high. For each free atom, up to eight within 2 eV were run in every method. A d-block atom was also run from every high-spin filling of its s and d orbitals, and of their hybrids. Under about 100 eV, Hartree–Fock then made a like search of its own for the pair, and gives the lower of its two results. MP2 and CCSD(T) weren't run on that search's states.", "correlated_methods": "CCSD(T) is unrestricted MP2 in the triple-zeta basis, plus the difference between CCSD(T) and MP2 in the double-zeta one, without its highest empty orbitals. For the pair it's the lowest over the configurations that are lowest in r²SCAN, ωB97M-V or MP2. A run with an amplitude over 0.6 has broken down, and isn't counted, for the pair or for an atom. CCSD(T) also needs the same Hartree–Fock determinant in both bases. So under 100 eV it isn't given where a jump in the difference between their MP2 correlation energies suggests otherwise, as at about 0.2% of points. MP2 and CCSD(T) correlate all 20 electrons.", "formulas": "ZBL, Kr–C and Molière aren't calculations of this pair. They're the general screened Coulomb formulas that simulators of sputtering and implantation use, with the last two on Firsov's screening length, as in SDTrimSP's manual (Mutzke et al., report IPP 2019-02).", "numerical_checks": "A sample of 89 pairs was searched again, about twice as widely. Atoms with open d shells are the hardest to search, and there is one such atom in 39 of those pairs, and two in 14. Of the sample's 1845 distances, the second search was over 0.05 eV lower at 5 (at worst by 0.08 eV, for Mg–La at 2.2 Å, or 4% of its energy of 2.11 eV), and the first at 4 (at worst by 0.12 eV, for Br–Zr at 2 Å, or 7.1% of its energy of -1.67 eV). At 24 test geometries of 12 pairs, a much finer grid, exact integrals on the same density, and dropping fewer nearly dependent functions each moved r²SCAN's repulsion by at most 0.004 eV, and at most 0.7%.", "lab_check": "This sort of pair hasn't been checked against measurements, which we have only for pairs of noble gases. Pairs of noble gases missed our check against 26 curves of 14 pairs, which were fitted to the scattering of fast beams between 1954 and 1974, and mostly come from one review (Leonas, Sov. Phys. Usp. 15, 266 (1973)). At the middles of those curves, from 0.4 to 78 eV, r²SCAN's closest approach is off by a mean 5.4% (the mark was 5%, the signed mean is +3.7% and the worst 13%), CCSD(T)'s by 5.4% and the ZBL formula's by 9.7%. In its changes between pairs, of a mean 0.61 Å, r²SCAN is off by 21% (the mark was a third), with the right sign in 219 of the 222 over 0.1 Å.", "doubts": ["Some of these results are doubtful; see the notes after them."], "free_atoms_in_r²SCAN": {"Li": {"spin": 1, "highest_filled_level_eV": -3.26}, "Cl": {"spin": 1, "highest_filled_level_eV": -8.44}}, "energies_eV": [{"distance_Å": 0.05, "r²SCAN": 10454.7, "LDA": 10453.5, "PBE0": 10454.7, "ωB97M-V": 10455.5, "Hartree–Fock": 10457.5, "MP2": 10454.8, "CCSD(T)": 10454.7, "ZBL": 10289.8, "Kr–C": 10659.6, "Molière": 10145.2}, {"distance_Å": 0.07, "r²SCAN": 6681.1, "LDA": 6679.2, "PBE0": 6681.1, "ωB97M-V": 6682.0, "Hartree–Fock": 6683.9, "MP2": 6681.2, "CCSD(T)": 6681.1, "ZBL": 6509.8, "Kr–C": 6785.8, "Molière": 6454.1}, {"distance_Å": 0.1, "r²SCAN": 3984.5, "LDA": 3982.3, "PBE0": 3984.4, "ωB97M-V": 3985.2, "Hartree–Fock": 3987.2, "MP2": 3984.5, "CCSD(T)": 3984.3, "ZBL": 3856.4, "Kr–C": 4045.1, "Molière": 3856.7}, {"distance_Å": 0.125, "r²SCAN": 2810.2, "LDA": 2807.9, "PBE0": 2809.9, "ωB97M-V": 2810.6, "Hartree–Fock": 2812.8, "MP2": 2809.9, "CCSD(T)": 2810.1, "ZBL": 2712.6, "Kr–C": 2858.1, "Molière": 2730.7}, {"distance_Å": 0.15, "r²SCAN": 2085.2, "LDA": 2082.7, "PBE0": 2084.8, "ωB97M-V": 2085.4, "Hartree–Fock": 2087.7, "MP2": 2084.8, "CCSD(T)": 2085.0, "ZBL": 2001.5, "Kr–C": 2119.6, "Molière": 2028.2}, {"distance_Å": 0.2, "r²SCAN": 1279.0, "LDA": 1275.6, "PBE0": 1278.7, "ωB97M-V": 1278.9, "Hartree–Fock": 1282.8, "MP2": 1279.1, "CCSD(T)": 1279.3, "ZBL": 1195.2, "Kr–C": 1282.4, "Molière": 1230.3}, {"distance_Å": 0.25, "r²SCAN": 856.4, "LDA": 853.0, "PBE0": 856.4, "ωB97M-V": 856.6, "Hartree–Fock": 861.3, "MP2": 857.1, "CCSD(T)": 857.4, "ZBL": 772.8, "Kr–C": 843.4, "Molière": 813.0}, {"distance_Å": 0.3, "r²SCAN": 597.6, "LDA": 594.5, "PBE0": 597.6, "ωB97M-V": 597.7, "Hartree–Fock": 601.9, "MP2": 598.2, "CCSD(T)": 598.4, "ZBL": 526.5, "Kr–C": 585.8, "Molière": 570.0}, {"distance_Å": 0.35, "r²SCAN": 425.0, "LDA": 422.3, "PBE0": 424.9, "ωB97M-V": 424.9, "Hartree–Fock": 428.5, "MP2": 425.2, "CCSD(T)": 425.4, "ZBL": 372.6, "Kr–C": 422.7, "Molière": 417.3}, {"distance_Å": 0.4, "r²SCAN": 306.5, "LDA": 304.1, "PBE0": 306.4, "ωB97M-V": 306.3, "Hartree–Fock": 309.3, "MP2": 306.4, "CCSD(T)": 306.5, "ZBL": 271.6, "Kr–C": 313.9, "Molière": 315.8}, {"distance_Å": 0.45, "r²SCAN": 224.3, "LDA": 222.1, "PBE0": 224.2, "ωB97M-V": 224.0, "Hartree–Fock": 226.7, "MP2": 224.0, "CCSD(T)": 224.1, "ZBL": 202.7, "Kr–C": 238.3, "Molière": 245.2}, {"distance_Å": 0.5, "r²SCAN": 166.7, "LDA": 164.7, "PBE0": 166.7, "ωB97M-V": 166.5, "Hartree–Fock": 168.9, "MP2": 166.4, "CCSD(T)": 166.5, "ZBL": 154.2, "Kr–C": 184.1, "Molière": 194.3}, {"distance_Å": 0.6, "r²SCAN": 97.34, "LDA": 95.5, "PBE0": 97.28, "ωB97M-V": 97.11, "Hartree–Fock": 99.29, "MP2": 97.06, "CCSD(T)": 97.08, "ZBL": 93.68, "Kr–C": 114.7, "Molière": 127.5}, {"distance_Å": 0.7, "r²SCAN": 61.57, "LDA": 59.83, "PBE0": 61.48, "ωB97M-V": 61.32, "Hartree–Fock": 63.4, "MP2": 61.35, "CCSD(T)": 61.33, "ZBL": 59.78, "Kr–C": 74.6, "Molière": 87.31}, {"distance_Å": 0.8, "r²SCAN": 41.85, "LDA": 40.28, "PBE0": 41.76, "ωB97M-V": 41.6, "Hartree–Fock": 43.6, "MP2": 41.75, "CCSD(T)": 41.68, "ZBL": 39.6, "Kr–C": 50.22, "Molière": 61.49}, {"distance_Å": 0.9, "r²SCAN": 29.3, "LDA": 27.93, "PBE0": 29.19, "ωB97M-V": 29.05, "Hartree–Fock": 30.98, "MP2": 29.31, "CCSD(T)": 29.28, "ZBL": 27.01, "Kr–C": 34.76, "Molière": 44.17}, {"distance_Å": 1.0, "r²SCAN": 19.66, "LDA": 18.41, "PBE0": 19.54, "ωB97M-V": 19.41, "Hartree–Fock": 21.31, "MP2": 19.65, "CCSD(T)": 19.68, "ZBL": 18.86, "Kr–C": 24.61, "Molière": 32.2}, {"distance_Å": 1.1, "r²SCAN": 12.09, "LDA": 10.95, "PBE0": 11.97, "ωB97M-V": 11.86, "Hartree–Fock": 13.7, "MP2": 12.02, "CCSD(T)": 12.1, "ZBL": 13.42, "Kr–C": 17.76, "Molière": 23.74}, {"distance_Å": 1.2, "r²SCAN": 6.479, "LDA": 5.477, "PBE0": 6.396, "ωB97M-V": 6.27, "Hartree–Fock": 8.007, "MP2": 6.378, "CCSD(T)": 6.485, "ZBL": 9.699, "Kr–C": 13.01, "Molière": 17.66}, {"distance_Å": 1.3, "r²SCAN": 2.485, "LDA": 1.619, "PBE0": 2.443, "ωB97M-V": 2.306, "Hartree–Fock": 3.935, "MP2": 2.381, "CCSD(T)": 2.504, "ZBL": 7.106, "Kr–C": 9.664, "Molière": 13.24}, {"distance_Å": 1.4, "r²SCAN": -0.27, "LDA": -1.023, "PBE0": -0.275, "ωB97M-V": -0.421, "Hartree–Fock": 1.113, "MP2": -0.367, "CCSD(T)": -0.235, "ZBL": 5.27, "Kr–C": 7.255, "Molière": 9.981}, {"distance_Å": 1.5, "r²SCAN": -2.121, "LDA": -2.781, "PBE0": -2.094, "ωB97M-V": -2.249, "Hartree–Fock": -0.789, "MP2": -2.206, "CCSD(T)": -2.07, "ZBL": 3.95, "Kr–C": 5.497, "Molière": 7.566}], "closest_approach": {"about": "The turning point of a head-on collision with that energy in the centre-of-mass frame, by interpolating each method's energies.", "values": [{"energy_eV": 1, "distance_Å": {"r²SCAN": 1.349, "LDA": 1.32, "PBE0": 1.348, "ωB97M-V": 1.343, "Hartree–Fock": 1.405, "MP2": 1.345, "CCSD(T)": 1.35, "ZBL": 2.028, "Kr–C": 2.169, "Molière": 2.273}, "formulas'_errors_in_%_of_r²SCAN's_distance": {"ZBL": 50.3, "Kr–C": 60.7, "Molière": 68.5}, "of_the_methods_but_Hartree–Fock": {"spread_in_%_of_r²SCAN's_distance": 2.2, "against_ZBL": "all stop the atoms closer together"}}, {"energy_eV": 3, "distance_Å": {"r²SCAN": 1.285, "LDA": 1.26, "PBE0": 1.284, "ωB97M-V": 1.28, "Hartree–Fock": 1.329, "MP2": 1.282, "CCSD(T)": 1.285, "ZBL": 1.599, "Kr–C": 1.728, "Molière": 1.845}, "formulas'_errors_in_%_of_r²SCAN's_distance": {"ZBL": 24.4, "Kr–C": 34.5, "Molière": 43.6}, "of_the_methods_but_Hartree–Fock": {"spread_in_%_of_r²SCAN's_distance": 2.0, "against_ZBL": "all stop the atoms closer together"}}, {"energy_eV": 10, "distance_Å": {"r²SCAN": 1.134, "LDA": 1.115, "PBE0": 1.132, "ωB97M-V": 1.13, "Hartree–Fock": 1.161, "MP2": 1.132, "CCSD(T)": 1.134, "ZBL": 1.19, "Kr–C": 1.288, "Molière": 1.399}, "formulas'_errors_in_%_of_r²SCAN's_distance": {"ZBL": 5.0, "Kr–C": 13.6, "Molière": 23.4}, "of_the_methods_but_Hartree–Fock": {"spread_in_%_of_r²SCAN's_distance": 1.6, "against_ZBL": "all stop the atoms closer together"}}, {"energy_eV": 30, "distance_Å": {"r²SCAN": 0.894, "LDA": 0.881, "PBE0": 0.893, "ωB97M-V": 0.891, "Hartree–Fock": 0.909, "MP2": 0.894, "CCSD(T)": 0.893, "ZBL": 0.872, "Kr–C": 0.942, "Molière": 1.023}, "formulas'_errors_in_%_of_r²SCAN's_distance": {"ZBL": -2.4, "Kr–C": 5.4, "Molière": 14.5}, "of_the_methods_but_Hartree–Fock": {"spread_in_%_of_r²SCAN's_distance": 1.4, "against_ZBL": "all stop the atoms farther apart"}}, {"energy_eV": 100, "distance_Å": {"r²SCAN": 0.595, "LDA": 0.591, "PBE0": 0.594, "ωB97M-V": 0.594, "Hartree–Fock": 0.599, "MP2": 0.594, "CCSD(T)": 0.594, "ZBL": 0.586, "Kr–C": 0.631, "Molière": 0.663}, "formulas'_errors_in_%_of_r²SCAN's_distance": {"ZBL": -1.4, "Kr–C": 6.1, "Molière": 11.5}, "of_the_methods_but_Hartree–Fock": {"spread_in_%_of_r²SCAN's_distance": 0.6, "against_ZBL": "all stop the atoms farther apart"}}, {"energy_eV": 300, "distance_Å": {"r²SCAN": 0.4034, "LDA": 0.4021, "PBE0": 0.4033, "ωB97M-V": 0.4033, "Hartree–Fock": 0.4048, "MP2": 0.4033, "CCSD(T)": 0.4034, "ZBL": 0.3838, "Kr–C": 0.408, "Molière": 0.4098}, "formulas'_errors_in_%_of_r²SCAN's_distance": {"ZBL": -4.8, "Kr–C": 1.1, "Molière": 1.6}, "of_the_methods_but_Hartree–Fock": {"spread_in_%_of_r²SCAN's_distance": 0.3, "against_ZBL": "all stop the atoms farther apart"}}, {"energy_eV": 1000, "distance_Å": {"r²SCAN": 0.2298, "LDA": 0.2294, "PBE0": 0.2298, "ωB97M-V": 0.2298, "Hartree–Fock": 0.2304, "MP2": 0.2299, "CCSD(T)": 0.2299, "ZBL": 0.2196, "Kr–C": 0.2287, "Molière": 0.224}, "formulas'_errors_in_%_of_r²SCAN's_distance": {"ZBL": -4.5, "Kr–C": -0.5, "Molière": -2.6}, "of_the_methods_but_Hartree–Fock": {"spread_in_%_of_r²SCAN's_distance": 0.2, "against_ZBL": "all stop the atoms farther apart"}}, {"energy_eV": 3000, "distance_Å": {"r²SCAN": 0.12, "LDA": 0.1199, "PBE0": 0.12, "ωB97M-V": 0.12, "Hartree–Fock": 0.1201, "MP2": 0.12, "CCSD(T)": 0.12, "ZBL": 0.1174, "Kr–C": 0.1213, "Molière": 0.1178}, "formulas'_errors_in_%_of_r²SCAN's_distance": {"ZBL": -2.1, "Kr–C": 1.1, "Molière": -1.8}, "of_the_methods_but_Hartree–Fock": {"spread_in_%_of_r²SCAN's_distance": 0.1, "against_ZBL": "all stop the atoms farther apart"}}]}, "momentum_transfer_cross_section": {"about": "The classical scattering integral of 1 − cos θ over the impact area, at that energy in the centre-of-mass frame, by our own quadrature. A calculated curve counts only where it's positive, so the pair's attraction is left out. The nuclear stopping is the energy that the moving atom loses to one at rest, integrated over the impact area, and so is that area times half its loss in a head-on collision. It's for the elements' mean masses, and leaves out electronic stopping.", "values": [{"energy_eV": 100, "area_Å²": {"r²SCAN": 1.49, "LDA": 1.47, "PBE0": 1.49, "ωB97M-V": 1.49, "Hartree–Fock": 1.53, "MP2": 1.49, "CCSD(T)": 1.49, "ZBL": 1.42, "Kr–C": 1.65, "Molière": 1.89}, "formulas'_errors_in_%_of_r²SCAN's_area": {"ZBL": -5.2, "Kr–C": 10.3, "Molière": 26.5}, "nuclear_stopping": {"Li on Cl": {"energy_in_the_laboratory_eV": 120, "eV_Å²": {"r²SCAN": 48.9, "ZBL": 46.4}}, "Cl on Li": {"energy_in_the_laboratory_eV": 611, "eV_Å²": {"r²SCAN": 250.0, "ZBL": 237.0}}}}, {"energy_eV": 300, "area_Å²": {"r²SCAN": 0.693, "LDA": 0.687, "PBE0": 0.693, "ωB97M-V": 0.693, "Hartree–Fock": 0.699, "MP2": 0.692, "CCSD(T)": 0.692, "ZBL": 0.644, "Kr–C": 0.738, "Molière": 0.781}, "formulas'_errors_in_%_of_r²SCAN's_area": {"ZBL": -7.1, "Kr–C": 6.5, "Molière": 12.7}, "nuclear_stopping": {"Li on Cl": {"energy_in_the_laboratory_eV": 359, "eV_Å²": {"r²SCAN": 68.1, "ZBL": 63.2}}, "Cl on Li": {"energy_in_the_laboratory_eV": 1832, "eV_Å²": {"r²SCAN": 348.0, "ZBL": 323.0}}}}, {"energy_eV": 1000, "area_Å²": {"r²SCAN": 0.26, "LDA": 0.258, "PBE0": 0.26, "ωB97M-V": 0.26, "Hartree–Fock": 0.261, "MP2": 0.26, "CCSD(T)": 0.26, "ZBL": 0.233, "Kr–C": 0.258, "Molière": 0.253}, "formulas'_errors_in_%_of_r²SCAN's_area": {"ZBL": -10.4, "Kr–C": -0.8, "Molière": -2.5}, "nuclear_stopping": {"Li on Cl": {"energy_in_the_laboratory_eV": 1196, "eV_Å²": {"r²SCAN": 85.0, "ZBL": 76.2}}, "Cl on Li": {"energy_in_the_laboratory_eV": 6108, "eV_Å²": {"r²SCAN": 434.0, "ZBL": 389.0}}}}, {"energy_eV": 3000, "area_Å²": {"r²SCAN": 0.0815, "LDA": 0.0813, "PBE0": 0.0815, "ωB97M-V": 0.0815, "Hartree–Fock": 0.0817, "MP2": 0.0815, "CCSD(T)": 0.0815, "ZBL": 0.076, "Kr–C": 0.082, "Molière": 0.0784}, "formulas'_errors_in_%_of_r²SCAN's_area": {"ZBL": -6.7, "Kr–C": 0.6, "Molière": -3.9}, "nuclear_stopping": {"Li on Cl": {"energy_in_the_laboratory_eV": 3587, "eV_Å²": {"r²SCAN": 80.1, "ZBL": 74.7}}, "Cl on Li": {"energy_in_the_laboratory_eV": 18324, "eV_Å²": {"r²SCAN": 409.0, "ZBL": 382.0}}}}]}, "electronic_states": {"about": "In r²SCAN. The screening is the energy as a share of the bare nuclei's repulsion. The spin is the excess of electrons with one spin over those with the other, or 2S. Where S² is well over S(S + 1), the determinant mixes several spin states, and its spin needn't be the true ground state's. Other methods' spins are given where their lowest configuration's differs. A dipole is positive if the second atom's end is. The next configuration's energy is over the lowest's, and is given only where one that was run lies within 1 eV. It has to differ in its numbers of σ, π, δ or φ electrons, or of doubly filled orbitals.", "values": [{"distance_Å": 0.05, "screening": 0.712, "electrons": "12 σ, 8 π", "spin": 0, "S²": 0.36, "highest_filled_level_eV": -3.54, "dipole_D": 1.28, "next_configuration_eV": 0.63, "starts_tried": 11}, {"distance_Å": 0.07, "screening": 0.637, "electrons": "12 σ, 8 π", "spin": 0, "S²": 0.59, "highest_filled_level_eV": -3.37, "dipole_D": 2.01, "next_configuration_eV": 0.38, "starts_tried": 12}, {"distance_Å": 0.1, "screening": 0.543, "electrons": "12 σ, 8 π", "spin": 2, "S²": 2.0, "highest_filled_level_eV": -2.0, "dipole_D": 2.75, "spin_in_other_methods": {"LDA": 0, "ωB97M-V": 0, "Hartree–Fock": 0, "MP2": 0, "CCSD(T)": 0}, "next_configuration_eV": 0.39, "starts_tried": 13}, {"distance_Å": 0.125, "screening": 0.478, "electrons": "12 σ, 8 π", "spin": 2, "S²": 2.0, "highest_filled_level_eV": -2.6, "dipole_D": 2.96, "next_configuration_eV": 0.87, "starts_tried": 13}, {"distance_Å": 0.15, "screening": 0.426, "electrons": "12 σ, 8 π", "spin": 2, "S²": 2.0, "highest_filled_level_eV": -2.69, "dipole_D": 3.07, "starts_tried": 13}, {"distance_Å": 0.2, "screening": 0.348, "electrons": "12 σ, 8 π", "spin": 0, "S²": 0.0, "highest_filled_level_eV": -1.63, "dipole_D": -1.35, "spin_in_other_methods": {"Hartree–Fock": 2}, "next_configuration_eV": 1.0, "starts_tried": 8}, {"distance_Å": 0.25, "screening": 0.292, "electrons": "12 σ, 8 π", "spin": 0, "S²": 0.0, "highest_filled_level_eV": -4.27, "dipole_D": -1.57, "starts_tried": 5}, {"distance_Å": 0.3, "screening": 0.244, "electrons": "12 σ, 8 π", "spin": 0, "S²": 0.0, "highest_filled_level_eV": -5.96, "dipole_D": -1.0, "starts_tried": 5}, {"distance_Å": 0.35, "screening": 0.203, "electrons": "12 σ, 8 π", "spin": 0, "S²": 0.0, "highest_filled_level_eV": -6.18, "dipole_D": -0.49, "starts_tried": 5}, {"distance_Å": 0.4, "screening": 0.167, "electrons": "12 σ, 8 π", "spin": 0, "S²": 0.0, "highest_filled_level_eV": -5.98, "dipole_D": -0.06, "starts_tried": 5}, {"distance_Å": 0.45, "screening": 0.137, "electrons": "12 σ, 8 π", "spin": 0, "S²": 0.0, "highest_filled_level_eV": -5.69, "dipole_D": 0.28, "starts_tried": 5}, {"distance_Å": 0.5, "screening": 0.114, "electrons": "12 σ, 8 π", "spin": 0, "S²": 0.0, "highest_filled_level_eV": -5.41, "dipole_D": 0.55, "starts_tried": 5}, {"distance_Å": 0.6, "screening": 0.0795, "electrons": "12 σ, 8 π", "spin": 0, "S²": 0.0, "highest_filled_level_eV": -4.95, "dipole_D": 0.82, "starts_tried": 5}, {"distance_Å": 0.7, "screening": 0.0587, "electrons": "12 σ, 8 π", "spin": 0, "S²": 0.0, "highest_filled_level_eV": -4.6, "dipole_D": 0.63, "starts_tried": 6}, {"distance_Å": 0.8, "screening": 0.0456, "electrons": "12 σ, 8 π", "spin": 0, "S²": 0.0, "highest_filled_level_eV": -4.29, "dipole_D": -0.33, "starts_tried": 6}, {"distance_Å": 0.9, "screening": 0.0359, "electrons": "12 σ, 8 π", "spin": 0, "S²": 0.0, "highest_filled_level_eV": -3.86, "dipole_D": -2.44, "starts_tried": 6}, {"distance_Å": 1.0, "screening": 0.0268, "electrons": "12 σ, 8 π", "spin": 0, "S²": 0.0, "highest_filled_level_eV": -3.9, "dipole_D": -4.02, "starts_tried": 6}, {"distance_Å": 1.1, "screening": 0.0181, "electrons": "12 σ, 8 π", "spin": 0, "S²": 0.0, "highest_filled_level_eV": -4.77, "dipole_D": -4.13, "starts_tried": 5}, {"distance_Å": 1.2, "screening": 0.0106, "electrons": "12 σ, 8 π", "spin": 0, "S²": 0.0, "highest_filled_level_eV": -5.61, "dipole_D": -4.22, "starts_tried": 5}, {"distance_Å": 1.3, "screening": 0.0044, "electrons": "12 σ, 8 π", "spin": 0, "S²": 0.0, "highest_filled_level_eV": -6.22, "dipole_D": -4.43, "starts_tried": 5}, {"distance_Å": 1.4, "screening": -0.000515, "electrons": "12 σ, 8 π", "spin": 0, "S²": 0.0, "highest_filled_level_eV": -6.61, "dipole_D": -4.7, "starts_tried": 5}, {"distance_Å": 1.5, "screening": -0.00433, "electrons": "12 σ, 8 π", "spin": 0, "S²": 0.0, "highest_filled_level_eV": -6.84, "dipole_D": -5.02, "starts_tried": 5}]}, "convergence_with_the_basis": [{"distance_Å": 0.125, "r²SCAN_eV": {"double_zeta": 2816.7, "triple_zeta": 2810.2, "quadruple_zeta": 2809.3}, "triple_over_quadruple_in_%": 0.0}, {"distance_Å": 0.4, "r²SCAN_eV": {"double_zeta": 307.2, "triple_zeta": 306.5, "quadruple_zeta": 306.4}, "triple_over_quadruple_in_%": 0.0}, {"distance_Å": 0.9, "r²SCAN_eV": {"double_zeta": 29.63, "triple_zeta": 29.3, "quadruple_zeta": 29.28}, "triple_over_quadruple_in_%": 0.1}, {"distance_Å": 1.3, "r²SCAN_eV": {"double_zeta": 2.548, "triple_zeta": 2.485, "quadruple_zeta": 2.483}, "triple_over_quadruple_in_%": 0.1}], "against_VASP": {"about": "How close VASP's PAW files can come. These are other runs than those above: r²SCAN without spin and with Fermi smearing of 0.3 eV, for the pair and its atoms, so that both codes treat spin and occupations alike. The values are free energies. VASP had its PBE-made files, a cubic box of 11 Å and the stated cutoff. Its error is against PySCF with all electrons, and includes those of its frozen cores, its overlapping spheres, its cutoff and its box, and that of PySCF's basis. The box's reached 3.5% in tests with Cs, at 3 eV. VASP's error is given as a percentage only where the all-electron repulsion is over 3 eV. A null is a run that didn't converge or finish, as VASP's may not where its spheres overlap far.", "values": [{"distance_Å": 0.45, "all_electrons_eV": 224.4, "VASP_eV": {"Li and Cl at 400 eV": 111.7, "Li_sv and Cl at 500 eV": 61.46, "Li_AE_GW and Cl_h at 900 eV": 185.9}, "error_in_%": {"Li and Cl at 400 eV": -50.2, "Li_sv and Cl at 500 eV": -72.6, "Li_AE_GW and Cl_h at 900 eV": -17.2}}, {"distance_Å": 0.5, "all_electrons_eV": 166.9, "VASP_eV": {"Li and Cl at 400 eV": 93.98, "Li_sv and Cl at 500 eV": -11.65, "Li_AE_GW and Cl_h at 900 eV": 141.1}, "error_in_%": {"Li and Cl at 400 eV": -43.7, "Li_sv and Cl at 500 eV": -107.0, "Li_AE_GW and Cl_h at 900 eV": -15.5}}, {"distance_Å": 0.6, "all_electrons_eV": 97.53, "VASP_eV": {"Li and Cl at 400 eV": 69.89, "Li_sv and Cl at 500 eV": -88.91, "Li_AE_GW and Cl_h at 900 eV": 84.86}, "error_in_%": {"Li and Cl at 400 eV": -28.3, "Li_sv and Cl at 500 eV": -191.2, "Li_AE_GW and Cl_h at 900 eV": -13.0}}, {"distance_Å": 0.7, "all_electrons_eV": 61.76, "VASP_eV": {"Li and Cl at 400 eV": 54.93, "Li_sv and Cl at 500 eV": -92.52, "Li_AE_GW and Cl_h at 900 eV": 55.24}, "error_in_%": {"Li and Cl at 400 eV": -11.0, "Li_sv and Cl at 500 eV": -249.8, "Li_AE_GW and Cl_h at 900 eV": -10.5}}, {"distance_Å": 0.8, "all_electrons_eV": 42.03, "VASP_eV": {"Li and Cl at 400 eV": 43.89, "Li_sv and Cl at 500 eV": -62.23, "Li_AE_GW and Cl_h at 900 eV": 39.12}, "error_in_%": {"Li and Cl at 400 eV": 4.4, "Li_sv and Cl at 500 eV": -248.1, "Li_AE_GW and Cl_h at 900 eV": -6.9}}, {"distance_Å": 0.9, "all_electrons_eV": 29.45, "VASP_eV": {"Li and Cl at 400 eV": 32.38, "Li_sv and Cl at 500 eV": -28.67, "Li_AE_GW and Cl_h at 900 eV": 28.54}, "error_in_%": {"Li and Cl at 400 eV": 9.9, "Li_sv and Cl at 500 eV": -197.3, "Li_AE_GW and Cl_h at 900 eV": -3.1}}, {"distance_Å": 1.0, "all_electrons_eV": 19.84, "VASP_eV": {"Li and Cl at 400 eV": 21.67, "Li_sv and Cl at 500 eV": -6.286, "Li_AE_GW and Cl_h at 900 eV": 19.66}, "error_in_%": {"Li and Cl at 400 eV": 9.2, "Li_sv and Cl at 500 eV": -131.7, "Li_AE_GW and Cl_h at 900 eV": -0.9}}, {"distance_Å": 1.1, "all_electrons_eV": 12.28, "VASP_eV": {"Li and Cl at 400 eV": 13.32, "Li_sv and Cl at 500 eV": 3.209, "Li_AE_GW and Cl_h at 900 eV": 12.27}, "error_in_%": {"Li and Cl at 400 eV": 8.4, "Li_sv and Cl at 500 eV": -73.9, "Li_AE_GW and Cl_h at 900 eV": -0.1}}, {"distance_Å": 1.2, "all_electrons_eV": 6.671, "VASP_eV": {"Li and Cl at 400 eV": 7.265, "Li_sv and Cl at 500 eV": 4.718, "Li_AE_GW and Cl_h at 900 eV": 6.674}, "error_in_%": {"Li and Cl at 400 eV": 8.9, "Li_sv and Cl at 500 eV": -29.3, "Li_AE_GW and Cl_h at 900 eV": 0.1}}, {"distance_Å": 1.3, "all_electrons_eV": 2.677, "VASP_eV": {"Li and Cl at 400 eV": 3.026, "Li_sv and Cl at 500 eV": 2.494, "Li_AE_GW and Cl_h at 900 eV": 2.684}}, {"distance_Å": 1.4, "all_electrons_eV": -0.078, "VASP_eV": {"Li and Cl at 400 eV": 0.131, "Li_sv and Cl at 500 eV": 0.076, "Li_AE_GW and Cl_h at 900 eV": -0.063}}, {"distance_Å": 1.5, "all_electrons_eV": -1.929, "VASP_eV": {"Li and Cl at 400 eV": -1.799, "Li_sv and Cl at 500 eV": -1.761, "Li_AE_GW and Cl_h at 900 eV": -1.911}}, {"distance_Å": 1.6, "all_electrons_eV": -3.136, "VASP_eV": {"Li and Cl at 400 eV": -3.052, "Li_sv and Cl at 500 eV": -3.035, "Li_AE_GW and Cl_h at 900 eV": -3.12}}]}, "notes_on_the_results": {"doubts": ["At 0.05, 0.07, 0.1 Å a coupled-cluster amplitude is over 0.25, so one determinant describes the pair poorly, and MP2 and CCSD(T) are less sure there."]}, "run_times": ["a free atom's levels in PySCF, in r²SCAN and then Hartree–Fock, to choose its frozen core, 2 runs (1 atoms): 2 to 3 s each on 16 vCPUs (AMD EPYC).", "all-electron runs of a free atom in PySCF: a search of its configurations in r²SCAN, and then LDA, PBE0, ωB97M-V, Hartree–Fock, MP2 and CCSD(T), 2 runs (1 atoms): 7 to 9 s each on 16 vCPUs (AMD EPYC).", "all-electron runs of the pair at each distance in PySCF: a search of its configurations in r²SCAN, and then LDA, PBE0, ωB97M-V, Hartree–Fock, MP2 and CCSD(T) (2 atoms): 465 s on 16 vCPUs (AMD EPYC).", "a search of the pair's configurations, in all-electron Hartree–Fock in PySCF (2 atoms): 22 s on 16 vCPUs (Intel Xeon).", "all-electron r²SCAN single points without spin in PySCF, of the pair and its atoms (2 atoms): 24 s on 16 vCPUs (Intel Xeon)."]}